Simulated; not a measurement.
{"formula": "La2Sn3Bi3", "space_group": "Pmmm", "property": "Bader charges", "method": {"name": "r²SCAN+rVV10, with Bader's analysis of the density", "program": "our DFT code", "known_error": "In our tests on over 100 crystals, our DFT code's and VASP's mean charges of an element differed by 0.01 e in the median, and by about 0.3 e at most, in perchlorates, where our DFT code's match a calculation with all the electrons."}, "notes": ["Sites are numbered by element in the order of the structure's list, and are given only where an element's atoms differ by 0.05 e or more.", "A Bader charge is not an oxidation state: in a salt it's usually smaller, and in an alloy it also counts how the atoms share the space.", "Our own script averages the atoms' charges, and gives any maximum of the density on a bond between two like atoms of a non-metal or metalloid to those atoms.", "Electrons between the atoms, as in an electride, count as an atom's unless the density has a maximum there.", "The values leave out spin–orbit coupling."], "structure": {"cell": {"a": 4.829, "b": 5.059, "c": 9.536}, "sites": [["La", "2q", 0, 0, 0.2473], ["Sn", "1e", 0, 0.5, 0], ["Sn", "2t", 0.5, 0.5, 0.2391], ["Bi", "1b", 0.5, 0, 0], ["Bi", "1d", 0.5, 0, 0.5], ["Bi", "1g", 0, 0.5, 0.5]], "relaxed_in": "r²SCAN+rVV10", "starting_structure": "a calculated one from the Alexandria database"}, "values": {"mean_charges_e": {"La": 1.4, "Sn": -0.4, "Bi": -0.53}, "charges_of_unlike_sites_e": {"Sn1": -0.46, "Sn2": -0.37, "Bi1": -0.57, "Bi2": -0.55, "Bi3": -0.49}, "mean_basin_volumes_Å3": {"La": 23.4, "Sn": 29.7, "Bi": 32.4}}, "ground_state": {"method": "r²SCAN+rVV10", "program": "our DFT code", "energy_above_hull_meV_per_atom": 62, "magnetic_order": "none"}, "notes_on_the_results": {"notes": ["The remaining notes are on the crystal's structure and ground state.", "Another structure of this formula, one from Alexandria in space group Pmmm too but with its atoms arranged differently, lies 5 meV per atom below the crystal."]}, "run_times": {"this_property": ["Our DFT code, r²SCAN+rVV10 single point with Bader charges (8 atoms, 392 k-points): 14 s on 16 vCPUs (AMD EPYC)."]}}